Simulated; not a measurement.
{"formula": "NiPd6Zn2", "space_group": "Fmmm", "property": "magnetic moments under pressure", "method": {"name": "r²SCAN, from cells of slightly less and more volume with the shape and atoms relaxed, at 0 K", "program": "dft", "known_error": "In our tests of r²SCAN on three strongly magnetic metals, the net moment's fall with pressure was within 12% of the measured one in two of them, but three times too small in YFe₂, and in 29 crystals whose d ln m/d ln V was 1 or more, another meta-GGA found no magnetic order in half, and typically differed by a factor of two in the rest."}, "notes": ["The remaining notes are on the crystal's structure and ground state.", "r²SCAN can give a metal moments that are too large, or that the real one lacks, and can choose the wrong order."], "caution": "The crystal's structure or ground state is in some doubt; see the notes after the results.", "structure": {"cell": {"a": 4.019, "b": 10.427, "c": 12.105}, "sites": [["Ni", "4a", 0, 0, 0], ["Pd", "8h", 0, 0.343, 0], ["Pd", "16m", 0, 0.1555, 0.1668], ["Zn", "8i", 0, 0, 0.3365]], "relaxed_in": "r²SCAN", "starting_structure": "a calculated one from the Alexandria database"}, "values": {"log_moment_slope_with_log_volume": 0.56, "hydrostatic_bulk_modulus_GPa": 168}, "ground_state": {"method": "r²SCAN", "program": "dft", "energy_above_hull_meV_per_atom": 19, "magnetic_order": "ferromagnetic", "kind_of_order_is_decided_in_this_method": false}, "notes_on_the_results": {"notes": ["With 2% less and more volume (steps of 0.02 in ln V), and the shape and atoms relaxed, in the same magnetic order, the pressure changes by +3.52 and −3.19 GPa, which is a bulk modulus of 168 GPa. Each 1% of volume changes a by 0.35%, b by 0.30% and c by 0.35%.", "The integral of the spin density's size, which is 0.20 μB per atom, changes by −1.26% when squeezed and by +0.99% when stretched, so d ln m/d ln V is 0.56. The net moment changes by −0.021 and +0.015 μB per formula unit.", "The remaining notes are on the crystal's structure and ground state.", "The magnetic order is undecided, since the lowest states are too close to rank with confidence."]}, "run_times": {"this_property": ["r²SCAN relaxation in a fixed cell, 9 runs (36 atoms, 180 k-points, spin-polarised): from 2.2 min (1 step) to 17 min (4 steps) on 16 vCPUs, summing to 69 min."]}}